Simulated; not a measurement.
{"formula": "AuIn3Sn", "space_group": "C2/m", "property": "relaxed structure and formation energy", "method": {"name": "r²SCAN", "program": "dft", "known_error": "On alloys and other crystals with few anions or none in our tests, it missed measured formation enthalpies by 0.05 eV per atom and volumes by 1.5% on average. Its competing phases and elements may have used any of our builds. Put on one zero, their energies agreed within 0.13 meV per atom in nine of ten, but about one magnetic run in fifty ended in another state."}, "notes": ["A learned potential took the relaxation's first steps, and DFT finished it. No distortion of lower symmetry was looked for, except any that an order of spins or orbitals brings, so the crystal may be unstable against one.", "The values with spin–orbit coupling rest on a further run, with no atom moved. All the others leave it out.", "The hull is built from a list of measured and predicted phases of these elements, in the same method. Most of those were relaxed by a learned potential and then loosely by DFT, which in a few left the potential's cell as it was.", "In our tests the cohesive energies of 22 transition metals missed by 0.4 eV per atom on average, and a compound carries its elements' errors in proportion.", "The states at the Fermi level are averaged over about 0.1 eV.", "A label such as In1 counts that element's sites, in the structure's order.", "The formation energy is relative to fcc Au, tetragonal In and grey Sn.", "Our list of phases has no other structure of this formula, so none was compared.", "r²SCAN puts grey tin, the reference for Sn, about 0.1 eV per atom too far below white tin, the metal (against the real difference in Mehl et al., arXiv:2010.07168). So a metal's formation energy can be about 0.1 eV too high for each Sn atom, as our fit to measured intermetallics also finds, with a wide scatter. That changes its energy above the hull only where elemental Sn is a competing phase."], "values": {"formation_energy_eV_per_atom": -0.064, "energy_above_hull_meV_per_atom": 123, "cohesive_energy_eV_per_atom": 2.84, "band_gap_eV": 0.0, "states_at_fermi_level_per_eV_per_atom": 0.42, "unenhanced_sommerfeld_coefficient_mJ_per_K2_per_mol_of_atoms": 0.98, "density_g_per_cm3": 8.54, "volume_Å3_per_atom": 25.66, "magnetic_order": "none", "formation_energy_with_spin_orbit_eV_per_atom": -0.074, "band_gap_with_spin_orbit_eV": 0.0, "states_at_fermi_level_with_spin_orbit_per_eV_per_atom": 0.41, "dimensions_of_bonding": 3, "is_polar": false, "nearest_neighbours_Å": {"Au–In": 2.77, "Au–Sn": 2.8}, "neighbours": {"Au": "6 In at 2.77 to 3.00 Å and 2 Sn at 2.80 and 2.91 Å", "In1": "2 Au at 2.78 and 2.91 Å, 5 In (2 at 3.04, 1 at 3.19 and 2 at 3.39 Å) and 1 Sn at 3.37 Å", "In2": "2 Au at 2.77 and 3.00 Å, 4 In at 3.04 to 3.51 Å and 2 Sn at 3.08 and 3.56 Å", "Sn": "2 Au at 2.80 and 2.91 Å, 5 In (2 at 3.08, 1 at 3.37 and 2 at 3.56 Å) and 2 Sn at 3.46 and 3.53 Å"}, "lowest_mixture_of_other_formulas": [{"formula": "AuIn2", "space_group": "Fm-3m", "share_of_atoms": 0.6, "formation_energy_eV_per_atom": -0.312, "structure_is_from": "the Materials Project"}, {"formula": "In", "share_of_atoms": 0.2}, {"formula": "Sn", "share_of_atoms": 0.2}], "energy_above_that_mixture_meV_per_atom": 123}, "structure": {"cell": {"a": 10.88, "b": 8.909, "c": 6.638, "beta": 127.11}, "sites": [["Au", "4i", 0.2428, 0, 0.358], ["In", "4i", 0.4507, 0, 0.2196], ["In", "8j", 0.2273, 0.303, 0.2488], ["Sn", "4i", 0.0628, 0, 0.8096]], "relaxed_in": "r²SCAN", "before_relaxation": {"source": "a calculated one from the Alexandria database", "space_group": "C2/m", "cell": {"a": 10.993, "b": 9.01, "c": 6.657, "beta": 126.4}, "sites": [["Au", "4i", 0.2443, 0, 0.3649], ["In", "4i", 0.4512, 0, 0.2189], ["In", "8j", 0.2278, 0.3006, 0.2426], ["Sn", "4i", 0.0594, 0, 0.8072]]}}, "notes_on_the_results": {"notes": ["No moments survive from a start with parallel spins."]}, "run_times": {"relaxation_and_ground_state": ["The learned potential PET-MAD, first guess at the structure, which DFT may not use (10 atoms): 13 s on 4 vCPUs (AMD EPYC).", "r²SCAN single point, 2 runs (10 atoms): 15 s (140 k-points, light settings) and 23 s (45 k-points, spin-polarised) on 4 vCPUs (Intel Xeon).", "r²SCAN single point, 2 runs (10 atoms): 8 s (140 k-points, spin-polarised, light settings) and 13 s (360 k-points) on 16 vCPUs (AMD EPYC).", "r²SCAN relaxation, 2 runs (10 atoms): 13 s (180 k-points, 7 steps) and 19 s (360 k-points, 6 steps) on 16 vCPUs (AMD EPYC).", "r²SCAN single point with band energies (10 atoms, 192 k-points, bands at 246 k-points): 12 s on 16 vCPUs (AMD EPYC).", "r²SCAN single point with density of states (10 atoms, 80 k-points, 640-point k-mesh for the density of states): 11 s on 16 vCPUs (AMD EPYC).", "r²SCAN+SOC single point with density of states (10 atoms, 80 k-points, 640-point k-mesh for the density of states): 38 s on 16 vCPUs (AMD EPYC).", "Together these used 34 vCPU-minutes."]}}